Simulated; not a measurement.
{"formula": "NaTlCoCl4", "space_group": "P2_1/m", "property": "refractive index and optical absorption", "method": {"name": "r²SCAN+U+rVV10 by independent particles, moved to HSE06's gap, without excitons, local fields, phonons or spin–orbit coupling", "program": "dft", "known_error": "We have no test on magnets, and in our tests on 54 other crystals with direct gaps over 1.2 eV, it missed the refractive index measured below the gap by 3% on average."}, "notes": ["In a magnet one shift for all transitions is crude, and those within an ion's own shell, which colour many such crystals, are missing. If p, d or f levels of Tl form a band edge, spin–orbit coupling mixes them, which can brighten a weak or forbidden transition, though not one that parity forbids, and can shrink the spread between polarisations.", "The onsets share the error of HSE06's gap. In our tests on 44 magnetic insulators of 3d metals, HSE06 missed the measured gap, mostly an edge of absorption, by 0.7 eV on average, and was usually too wide.", "The remaining notes are on the crystal's structure and ground state.", "In our tests on five chlorides and bromides, the gap in r²SCAN with a U was up to 1.5 eV too narrow.", "r²SCAN+U+rVV10 can choose the wrong magnetic order, or give one to a crystal that really has none."], "structure": {"cell": {"a": 6.614, "b": 6.828, "c": 8.443, "beta": 107.81}, "sites": [["Na", "2e", 0.2251, 0.25, 0.0578], ["Tl", "2e", 0.2446, 0.25, 0.5598], ["Co", "2e", 0.7731, 0.25, 0.1769], ["Cl", "2e", 0.5482, 0.25, 0.915], ["Cl", "2e", 0.5866, 0.25, 0.3618], ["Cl", "4f", -0.0053, 0.4957, 0.7794]], "relaxed_in": "r²SCAN+U+rVV10 (U = 2.3 eV on Co)", "starting_structure": "a calculated one from the Alexandria database"}, "values": {"refractive_index_at_long_wavelengths": 1.81, "electronic_permittivity": 3.26, "refractive_index_at_589_nm": 1.84, "refractive_index_at_589_nm_by_polarisation": {"along b": 1.82, "at 4° from a": 1.83, "nearly perpendicular to the ab plane": 1.88}, "birefringence_at_long_wavelengths": 0.056, "birefringence_at_589_nm": 0.063, "abbe_number": 30, "onset_of_direct_absorption_at_1_per_μm_eV": 4.46, "onset_above_band_gap_eV": 0.11, "onset_of_direct_absorption_at_10_per_μm_eV": 5.51, "direct_absorption_at_589_nm_per_μm": 0, "efficiency_of_an_ideal_solar_cell_0.5_μm_thick_by_direct_absorption_percent": 0.0}, "ground_state": {"method": "r²SCAN+U+rVV10", "program": "dft", "energy_above_hull_meV_per_atom": 47, "magnetic_order": "antiferromagnetic"}, "notes_on_the_results": {"notes": ["Every transition is moved up by 0.95 eV, which makes the least direct gap 4.37 eV, as in HSE06. The band gap in HSE06 is 4.35 eV, and without phonons nothing is absorbed between the two.", "The transition across r²SCAN+U+rVV10's least direct gap is weak: its Kane energy 2|p|²/m is 0.04 eV, as a mean over polarisations. The first transition at that point whose mean Kane energy is 1 eV or more lies 1.84 eV higher.", "Some polarisation reaches 1 per μm at 4.40 eV, and at 4.53 eV all of them do, a spread of 0.13 eV. The first polarisation lies at 43° from c and the last at 11° from a, 65° apart.", "Up to 11 eV, the mean ε₂, smoothed by 0.1 eV, has peaks of 0.69 at 5.0 eV and 4.9 at 7.2 eV."]}, "run_times": {"this_property": ["HSE06 single point with band energies (28 atoms, 12 k-points, bands at 7 k-points, spin-polarised): 54 s on 32 vCPUs (AMD EPYC).", "r²SCAN+U+rVV10 single point with independent-particle optics (28 atoms, 63 k-points, 285 bands, k·p interpolation between the k-points, spin-polarised): 6.2 min on 16 vCPUs (Intel Xeon).", "r²SCAN+U+rVV10 single point with independent-particle optics (28 atoms, 63 k-points, 1 k-point for the optics, 77 empty bands, spin-polarised): 2.4 min on 16 vCPUs (Intel Xeon).", "Together these used 2.8 vCPU-hours."]}}